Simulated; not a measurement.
{"material": "amorphous Sb₅₉Si₈Te₂₈Se₅", "nominal_atomic_percent": {"Sb": 59.0, "Se": 5.0, "Si": 8.0, "Te": 28.0}, "how_its_cells_were_made": "A learned potential (a NEP) cooled 6 melts of about 100 atoms (starting temperature 1200 K) at 0.7 to 2.1 K/ps, under 0.3 GPa, and another, PET-MAD, annealed them. VASP, in r²SCAN+rVV10 without spin, then relaxed each glass's atoms and volume at 0 K. The melts were cooled under a load, which was chosen to bring six trial glasses near their measured densities. So fast a quench leaves more disorder than a real glass has, and the composition may really crystallise or unmix.", "cell": "Number 4 of 6. One cell's values scatter about the glass's.", "atoms_in_the_cell": {"Sb": 60, "Se": 5, "Si": 8, "Te": 28}, "structure": {"method": "A learned potential's quench, last relaxed in r²SCAN+rVV10 by our DFT code.", "cubic_cell_side_angstrom": 14.97, "positions_angstrom": {"Sb": [[0.54, 1.25, 4.81], [5.26, 9.76, 3.33], [6.08, 2.6, 7.09], [14.21, 5.95, 11.23], [10.92, 12.21, 8.17], [5.51, 6.07, 4.36], [5.9, 0.88, 12.25], [2.68, 3.11, 4.24], [1.45, 14.96, 0.73], [1.04, 12.54, 6.57], [3.13, 9.51, 5.2], [12.1, 2.39, 14.65], [13.28, 3.14, 5.17], [9.58, 3.18, 7.26], [14.48, 13.88, 8.56], [10.61, 12.41, 5.29], [5.38, 12.41, 10.75], [6.03, 3.24, 4.33], [3.19, 5.45, 13.24], [11.66, 13.65, 14.66], [0.73, 12.93, 11.65], [8.5, 10.6, 0.31], [10.33, 0.03, 8.8], [1.71, 0.34, 7.35], [12.71, 0.76, 7.3], [7.01, 3.38, 14.24], [11.61, 4.78, 8.47], [13.88, 4.99, 2.95], [8.56, 5.92, 14.14], [13.82, 10.83, 12.52], [8.53, 3.57, 2.8], [5.46, 0.65, 2.02], [7.46, 10.69, 5.85], [7.43, 4.97, 8.12], [14.57, 13.18, 4.17], [9.8, 4.96, 4.97], [12.03, 6.8, 4.3], [3.51, 8.51, 10.83], [3.93, 1.06, 14.54], [1.15, 9.35, 1.38], [1.31, 5.7, 4.54], [7.81, 6.87, 5.89], [0.47, 4.42, 13.51], [11.78, 8.25, 1.08], [12.97, 7.1, 7.06], [4.91, 10.65, 7.21], [4.34, 3.83, 0.39], [7.1, 6.56, 1.66], [14.64, 0.07, 13.37], [9.7, 6.0, 10.24], [13.57, 3.34, 10.1], [3.6, 6.87, 6.42], [10.47, 8.8, 9.88], [10.33, 12.25, 1.75], [11.31, 3.04, 11.92], [4.15, 11.94, 1.85], [3.36, 14.22, 3.46], [11.25, 12.31, 12.11], [9.19, 0.69, 2.73], [6.78, 13.03, 2.07]], "Se": [[2.38, 10.48, 9.45], [7.71, 2.81, 10.45], [4.83, 13.87, 5.63], [1.48, 8.67, 12.58], [13.66, 9.63, 9.98]], "Si": [[12.4, 10.71, 1.8], [6.48, 4.14, 11.79], [0.63, 9.06, 8.99], [12.41, 14.28, 5.13], [6.8, 13.05, 4.77], [4.89, 8.01, 1.43], [8.35, 11.63, 8.18], [2.53, 9.91, 14.15]], "Te": [[12.1, 14.92, 11.09], [7.9, 10.02, 10.11], [0.73, 2.57, 1.48], [4.09, 3.79, 11.04], [11.06, 4.6, 1.0], [7.03, 13.31, 12.88], [14.35, 11.79, 0.57], [14.31, 7.61, 0.05], [2.87, 12.32, 13.41], [8.65, 8.79, 2.54], [13.1, 10.56, 4.23], [11.47, 5.89, 12.52], [1.2, 2.06, 12.1], [5.0, 9.29, 14.2], [9.69, 0.77, 14.52], [8.67, 14.7, 5.55], [0.09, 9.13, 6.56], [2.69, 6.75, 1.46], [6.79, 6.65, 11.92], [10.55, 8.83, 7.09], [5.55, 8.06, 8.27], [3.38, 3.43, 7.1], [11.99, 0.83, 3.06], [6.95, 13.67, 8.73], [10.46, 9.26, 13.7], [3.86, 14.82, 10.56], [1.75, 6.73, 9.44], [0.01, 4.71, 6.9]]}}, "density": {"method": "The volume that VASP's r²SCAN+rVV10 gave after the learned potential's quench.", "known_error": "It was about 4% under the measured density in 32 chalcogenide glasses and films.", "g_per_cm3": 5.69}, "thermal_conductivity": {"method": "Calculated by the harmonic theory of Allen and Feldman, in r²SCAN+rVV10 without spin, by our plane-wave PAW DFT code. That relaxed the cell's atoms again at its volume, to 0.003 eV/Å, and found its force constants by perturbation theory, at 300 eV and Γ. They were interpolated to 4×4×4 wavevectors, with the long-ranged forces of the Born charges. A mode's diffusivity sums its couplings to the others by the heat flux, and we gave that sum's delta function a Gaussian's standard deviation of 0.31 meV, which is four spacings of the lower half of the modes. The modes have Bose–Einstein statistics, and the structure is frozen at every temperature. Anharmonicity, the long free paths of sound waves, any electrons' heat and a film's interfaces are left out.", "known_error": "It usually reads low, and it failed its check on changes. For about 35 chalcogenide glasses and films at room temperature, it gave a median of about 0.75 of the measured value, and 0.6 to 1.15 for eight in ten. Most bulk selenides read about 0.7, as did Ge₂Sb₂Te₅, the best-measured film, while one laboratory's films and two Te-rich glasses mostly read high. It followed the changes among bulk Ge–Ga–Se glasses, but among like tellurides it did worse than assuming none. Other temperatures are unchecked, and many such glasses soften or crystallise below 600 K.", "at_300_k_w_per_m_k": 0.144, "along_x_y_and_z_at_300_k_w_per_m_k": [0.156, 0.135, 0.141], "by_temperature_w_per_m_k": {"100 K": 0.135, "150 K": 0.14, "200 K": 0.142, "250 K": 0.143, "300 K": 0.144, "400 K": 0.144, "500 K": 0.145, "600 K": 0.145}}, "dielectric_response": {"method": "Perturbation theory in r²SCAN+rVV10 by our DFT code, on one shifted k-point, with the ions' part from the harmonic modes at Γ. One soft mode can dominate that part in a cell.", "known_error": "These weren't checked against measurements, and defect levels in a quenched cell's gap can inflate them. In 99 chalcogenide cells the electronic constant was a median 6% above that of a method in VASP, and the static one 9%. In this cell, the program warned that the k-points may be too few for this response.", "electronic_dielectric_constant": 22.3, "static_dielectric_constant": 39.4, "mean_born_charges_e": {"Sb": 1.13, "Se": -2.82, "Si": 1.83, "Te": -2.44}}, "notes_on_the_results": {"remarks": ["3 of the 6 melts showed Bragg peaks at first, and ended amorphous only when cooled again, faster."]}, "run_times": ["r²SCAN+rVV10 relaxation, perturbation theory with a field and Allen–Feldman sums in our DFT code (101 atoms): 3,256 s on 16 vCPUs (AMD EPYC)."]}